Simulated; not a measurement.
{"formula": "HfZrAl", "space_group": "P6_3/mmc", "property": "Bader charges", "method": {"name": "r²SCAN, with Bader's analysis of the density", "program": "our DFT code", "known_error": "In our tests on over 100 crystals, our DFT code's and VASP's mean charges of an element differed by 0.01 e in the median, and by about 0.3 e at most, in perchlorates, where our DFT code's match a calculation with all the electrons."}, "notes": ["A Bader charge is not an oxidation state: in a salt it's usually smaller, and in an alloy it also counts how the atoms share the space.", "Our own script averages the atoms' charges, and gives any maximum of the density on a bond between two like atoms of a non-metal or metalloid to those atoms.", "Electrons between the atoms, as in an electride, count as an atom's unless the density has a maximum there.", "The values leave out spin–orbit coupling."], "values": {"mean_charges_e": {"Hf": 0.43, "Zr": 0.73, "Al": -1.16}, "mean_basin_volumes_Å3": {"Hf": 20.0, "Zr": 18.0, "Al": 22.4}}, "structure": {"cell": {"a": 4.856, "c": 5.919}, "sites": [["Hf", "2c", "1/3", "2/3", 0.25], ["Zr", "2a", 0, 0, 0], ["Al", "2d", "1/3", "2/3", 0.75]], "relaxed_in": "r²SCAN", "starting_structure": "a calculated one from the Alexandria database"}, "ground_state": {"method": "r²SCAN", "program": "our DFT code", "energy_above_hull_meV_per_atom": 46, "magnetic_order": "none"}, "run_times": {"this_property": ["Our DFT code, r²SCAN single point with Bader charges (6 atoms, 900 k-points): 19 s on 4 vCPUs (AMD EPYC)."]}}